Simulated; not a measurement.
{"series": "The residual resistivity of amorphous Mo–Si–O with about 10 at.% O", "what_changes": "the share of Si, in place of Mo", "about": "These values are gathered from the members' own records, and the series may have further members that aren't given here. A pair of members is compared in the methods that have both. The methods disagree on it if two put it in opposite orders, each by more than any stated margin, and it's otherwise too close to tell if one is within that margin. Signs are counted likewise. A percentage is null where the mean size is within the margin. Agreement between methods doesn't show that they're right.", "quantities": [{"quantity": "the residual resistivity, in µΩ·cm", "methods_and_checks": ["The Kubo–Greenwood formula on plane-wave DFT in VASP, with our own extrapolation from an added scattering rate η to none, in three glasses of about 140 atoms that a learned potential quenched, with their atoms at rest after relaxations by a learned potential and then PBEsol. The cells' scatter leaves a value unsure by several per cent or more, in all the methods alike, so close members' order is unsure. We haven't tested the size of the glass's cell, or the speed of its quench. This method missed its lab check on glasses. r²SCAN (or PBEsol, for one with moments) was off by a factor of 1.5 on average, where our limit for passing is 1.35, against the measured resistivities of 14 amorphous alloys of transition metals with Si, Al or N. It was too low for 12 of them, and sevenfold too low for the richest in Si. It also put two of Ti with Si in the wrong order, among three pairs that differ only in composition. All were of two elements, only one had N, and none had Cu, Ru, Rh, Ir, B, C, O or two transition metals."], "members": [{"member": "17.9 at.% Si", "r²SCAN": 155.0, "PBEsol": 147.0, "LDA": 146.0}, {"member": "35.7 at.% Si", "r²SCAN": 198.0, "PBEsol": 188.0, "LDA": 187.0}, {"member": "54.3 at.% Si", "note": "Above about 300 µΩ·cm, localisation and the functionals' too small gaps matter, so the true value may be far higher. In our lab check, glasses with 65% of Si or more came out too low, by up to sevenfold. Its elements have begun to part, on the scale of the whole cell, so the value may depend on the cell's size.", "r²SCAN": 344.0, "PBEsol": 318.0, "LDA": 315.0}], "agreement": {"margin": 10.0, "all methods": {"on_each_member's_sign": {"agree": 3, "disagree": 0}, "on_each_pair's_order": {"agree": 3, "disagree": 0}}, "PBEsol against r²SCAN": {"on_each_member's_sign": {"agree": 3, "disagree": 0}, "on_each_pair's_order": {"agree": 3, "disagree": 0}, "mean_difference": -14.7, "mean_absolute_difference_as_percent_of_the_mean_size": 6.3, "mean_absolute_difference_in_changes_between_members_as_percent_of_their_mean_size": 9.5}, "LDA against r²SCAN": {"on_each_member's_sign": {"agree": 3, "disagree": 0}, "on_each_pair's_order": {"agree": 3, "disagree": 0}, "mean_difference": -16.3, "mean_absolute_difference_as_percent_of_the_mean_size": 7.0, "mean_absolute_difference_in_changes_between_members_as_percent_of_their_mean_size": 10.6}}}]}